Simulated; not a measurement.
{"formula": "SrPd2Ga3", "space_group": "Cmcm", "property": "optical response and colour of a metal", "method": {"name": "r²SCAN", "program": "dft", "known_error": "In our tests on 21 metals, its reflectance near 633 nm missed the measured one by 4 percentage points in the median, but by 19 to 28 in copper, TiN and AuAl₂, and in an earlier test by 38 in VN."}, "notes": ["The spectrum is that of independent particles, without local fields or spin–orbit coupling. The free electrons' damping isn't calculated, but taken as 0.1 eV. The transitions between bands are smeared by 0.1 eV, and their lifetimes, which would smooth peaks and dips, are left out.", "A reflectance is a flat surface's at normal incidence, and the colour is that of its mirror reflection in daylight. They and ε are means over polarisations. The film is free-standing and has that mean ε, and the sunlight is AM1.5G. The sphere is far smaller than the wavelength, and a value for a range is a mean over photon energy.", "The lowest plasmon is taken as the first energy at which ε₁ rises through zero with an ε₂ under 2, or under 5 if that zero is sharp. The strongest peak of energy loss can lie far higher. Over 8 eV ε₁ often grazes zero, so the plasmon can be many eV wide, and another zero could have counted. Its energy hasn't been tested against measurement."], "values": {"unscreened_plasma_energy_of_free_electrons_eV": 4.21, "least_unscreened_plasma_energy_over_polarisations_eV": 3.56, "polarisation_of_plasmon_and_onset": "along b", "lowest_plasmon_eV": 12.88, "interband_onset_eV": null, "reflectance_percent": {"450 nm": 51, "550 nm": 57, "633 nm": 55, "650 nm": 54}, "permittivity_at_633_nm": {"ε1": -0.69, "ε2": 19}, "interband_ε2": {"0.5 eV": 69, "0.75 eV": 44, "1 eV": 20, "1.25 eV": 15, "1.5 eV": 16, "2 eV": 19, "3 eV": 10, "5 eV": 5.5}, "plasmonic_quality_−ε1/ε2_at_633_nm": 0.04, "colour_CIELAB": {"L*": 80, "a*": -2, "b*": 4, "C*": 5}, "sunlight_absorbed_by_an_opaque_piece_percent": 41, "daylight_through_a_10_nm_film_percent": 26, "width_of_hyperbolic_range_eV": 0.0, "absorption_of_a_small_sphere_in_water_um2_per_um3": {"400 to 700 nm": 19, "700 to 1350 nm": 6.5}, "mean_interband_ε2_from_800_to_2500_nm": 30}, "structure": {"cell": {"a": 10.253, "b": 8.09, "c": 5.556}, "sites": [["Sr", "4c", 0, 0.1638, 0.25], ["Pd", "8e", 0.291, 0, 0], ["Ga", "4c", 0, 0.5655, 0.25], ["Ga", "8g", 0.1829, 0.7804, 0.25]], "relaxed_in": "r²SCAN", "starting_structure": "a calculated one from the Alexandria database"}, "ground_state": {"method": "r²SCAN", "program": "dft", "energy_above_hull_meV_per_atom": 28, "magnetic_order": "none"}, "notes_on_the_results": {"notes": ["The free electrons' plasma energy is 4.21 eV (4.3 along a, 4.6 along b and 3.6 along c). The plasmon is given for light polarised along b, where the crystal conducts best. With the transitions between bands, the lowest plasmon lies at 12.88 eV, where that polarisation's ε₁ rises through zero and ε₂, with the free electrons' part, is 0.82.", "For light polarised along b, the ε₂ of the transitions between bands is already over 1 at 0.3 eV, the lowest energy that is looked at, so no onset is given. A clear window, in which it stays under 1 just above the plasmon, is looked for only where the plasmon lies under 5 eV.", "At 633 nm, by axis, ε is −4.5 + 20i along a, −4.0 + 16i along b and 6.4 + 20i along c. Depending on the polarisation, it reflects 58% along a, 55% along b and 50% along c, a contrast of 9 points by the unrounded values.", "The absorption of a small sphere of it in water has no strong, clear peak between 0.5 and 5 eV, but rises to 75 μm² per μm³ by 5 eV. The sphere's plasmon needs ε₁ near −3.5 and a small ε₂.", "From 1.15 eV to 2.89 eV, ε₁ is negative for one polarisation and positive for another, and that is the widest of several such stretches. But to count as hyperbolic it has to be larger in size than ε₂ in both, and no such range is 0.05 eV wide. Within that stretch it comes nearest at 1.57 eV, where ε is −2.3 + 22i along a, −8.5 + 15i along b and 8.1 + 15i along c."]}, "run_times": {"this_property": ["r²SCAN single point with independent-particle optics (12 atoms, 288 k-points, 144-point k-mesh for the optics, 184 bands, k·p interpolation between the k-points): 4.5 min on 4 vCPUs (AMD EPYC)."]}}